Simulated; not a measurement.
{"formula": "YCrAs3", "space_group": "Pmc2_1", "property": "band gap", "method": {"name": "HSE06, without phonons or spin–orbit coupling", "program": "dft", "known_error": "In our tests HSE06 closed several narrow gaps, of up to 0.3 eV, and an optical one of 0.75 eV. A zero can also be false where the real crystal has a lower symmetry."}, "notes": ["The run keeps the crystal's symmetry, so it could miss a gap that needs orbitals or charges to order.", "The remaining notes are on the crystal's structure and ground state.", "r²SCAN puts the magnetic metals Cr, Fe and Co too low in energy beside many of their compounds, so one that has been made can seem unstable, most of all where that element is among its competing phases.", "r²SCAN can give a metal moments that are too large, or that the real one lacks, and can choose the wrong order."], "structure": {"cell": {"a": 5.656, "b": 12.121, "c": 5.651}, "sites": [["Y", "2a", 0, 0.1848, 0], ["Y", "2b", 0.5, 0.1879, 0.4852], ["Cr", "4c", 0.2441, 0.4118, 0.7691], ["As", "2a", 0, 0.2817, 0.4901], ["As", "2a", 0, 0.427, 0.1384], ["As", "2b", 0.5, 0.2735, 0.9854], ["As", "2b", 0.5, 0.4334, 0.4163], ["As", "4c", 0.2429, 0.0016, 0.7395]], "relaxed_in": "r²SCAN", "starting_structure": "a calculated one from the Alexandria database"}, "values": {"band_gap_eV": 0.0}, "ground_state": {"method": "r²SCAN", "program": "dft", "energy_above_hull_meV_per_atom": 124, "band_gap_eV": 0.0, "magnetic_order": "antiferromagnetic"}, "notes_on_the_results": {"notes": ["The remaining notes are on the crystal's structure and ground state.", "The crystal's relaxation began in space group Pbcm with 20 atoms in the primitive cell, and didn't keep that symmetry.", "Against the structure on which the magnetic orders were first compared, the lowest one's relaxation shifts atoms by up to 0.17 Å."]}, "run_times": {"this_property": ["HSE06 single point with band energies (40 atoms, 9 k-points, bands at 3 k-points, spin-polarised): 2.6 min on 32 vCPUs (Intel Xeon).", "HSE06 single point (40 atoms, 9 k-points, spin-polarised): 2.2 min on 32 vCPUs (Intel Xeon).", "Together these used 2.6 vCPU-hours."]}}